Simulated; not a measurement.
{"material": "amorphous As₁₉Ge₉Te₅₄Se₁₈", "family": "selector and phase-change alloys", "design": {"base": "Te", "second": "As", "second_percent": 19, "third": "Ge", "third_percent": 9, "fourth": "Se", "fourth_percent": 18}, "nominal_atomic_percent": {"As": 19.0, "Ge": 9.0, "Se": 18.0, "Te": 54.0}, "method": "One cell of this glass, which learned potentials quenched from the melt and DFT then relaxed. One cell's values scatter about the glass's. The melts were cooled under a load, which was chosen to bring six trial glasses near their measured densities. So fast a quench leaves more disorder than a real glass has, and the composition may really crystallise or unmix. VASP then calculated the cells in r²SCAN+rVV10 at one k-point, without spin. A cell counts as relaxed if no force is over 0.15 eV/Å. A learned potential proposes how the ions follow a strain or a field, and directions in which it slides are pinned. That can leave one cell's modulus a fifth too high. The moduli are Voigt's averages, an upper bound. Neighbours are counted within 0.4 Å of the sum of their covalent radii but not across four-membered rings, and their means are over the atoms. The mean bond length averages each kind of bond's median. The formation energy is from the elements' crystals and molecules, whose runs had their own cutoff and k-meshes, with no correction. The electrons' responses are plain r²SCAN's. The spectrum is of independent electrons on a finer mesh, with the empty bands raised by HSE06's shift. Tauc's line is fitted where α is 100,000 to 400,000 per cm. The index is at 1550 nm, from that spectrum alone. The index leaves out the defects' absorption, below the Tauc gap or under 0.25 eV in r²SCAN. A nearly gapless cell's index can be a fifth from the others'.", "check_against_measurements": {"summary": "Against measurements on chalcogenide films and glasses, this method's mean error, and its root-mean-square error in a change, were: density 3% low and 4% (32 cases, and 1 with no value); Young's modulus 14% low and 20% (32 cases); index 7% high and 11% (18 cases); dielectric constant κ 4% high and 24% (8 cases, and 2 with no value); Tauc gap 22% low and 29% (27 cases). Over amorphous materials of all sorts, they were 1% high and 2% for 50 bond lengths, and 1% high and 13% for 53 coordination numbers. Between like materials the Tauc gap did no better than predicting no change. There were too few cases to judge dielectric constant κ. No formation energy or thermal conductivity was compared.", "properties": {"density": {"bar": "met", "least_change_taken_as_resolved": "10%"}, "Young's modulus": {"bar": "missed, with an error in a change of 20%, against a bar of 13% and 44% for predicting no change", "least_change_taken_as_resolved": "22%"}, "refractive index": {"bar": "missed, with an error in a change of 11%, against a bar of 3.5% and 22% for predicting no change", "least_change_taken_as_resolved": "13%"}, "mean bond length": {"bar": "missed, with an error in a change of 2.7% among films, against a bar of 2% and 22% for predicting no change", "least_change_taken_as_resolved": "4%"}, "mean coordination number": {"bar": "missed, with an error in a change of 13% (15% among films), against a bar of 10% and 69% for predicting no change", "least_change_taken_as_resolved": "17%"}}, "failed": {"Tauc gap, between like materials": "an error in a change of 29%, against a bar of 9% and 24% for predicting no change"}}, "atoms_in_the_cell": {"As": 20, "Ge": 9, "Se": 18, "Te": 55}, "density_g_per_cm3": 5.242, "youngs_modulus_gpa": 18.252, "mean_coordination": 2.471, "mean_bond_length_angstrom": 2.625, "formation_energy_ev_per_atom": 0.037, "bulk_modulus_gpa": 15.187, "shear_modulus_gpa": 7.022, "failures": [], "structure_from_the_learned_potential": {"cubic_cell_side_angstrom": 14.881, "positions_angstrom": {"As": [[5.868, 1.664, 3.495], [14.388, 1.352, 3.436], [13.474, 2.923, 10.515], [12.677, 2.101, 6.694], [11.977, 6.265, 10.944], [9.741, 11.021, 6.131], [3.419, 12.51, 9.954], [13.9, 0.547, 0.046], [8.801, 12.358, 9.309], [4.502, 1.154, 11.552], [11.611, 4.247, 9.571], [6.98, 14.087, 9.36], [11.55, 7.065, 3.198], [7.005, 6.701, 8.453], [11.883, 11.198, 4.853], [8.337, 8.236, 14.366], [10.262, 14.16, 14.174], [6.278, 12.415, 4.837], [1.368, 12.971, 8.602], [3.59, 5.955, 6.681]], "Ge": [[4.621, 4.632, 9.99], [1.079, 10.279, 11.309], [10.366, 12.228, 12.583], [2.619, 8.953, 14.462], [13.022, 11.933, 0.202], [0.57, 11.04, 5.087], [6.158, 9.185, 0.121], [12.428, 8.749, 4.888], [9.338, 9.07, 10.119]], "Se": [[2.709, 11.561, 6.025], [0.179, 8.109, 11.098], [12.33, 10.924, 13.034], [7.537, 9.05, 8.509], [10.6, 13.404, 10.534], [5.092, 6.95, 9.898], [9.677, 13.189, 7.217], [1.42, 10.803, 13.584], [3.054, 10.132, 10.002], [4.652, 8.904, 13.193], [0.467, 12.095, 2.998], [0.087, 13.292, 14.867], [11.316, 13.266, 1.229], [3.21, 4.803, 4.617], [5.833, 6.817, 6.256], [6.151, 10.031, 4.824], [3.935, 3.875, 7.828], [4.044, 0.863, 9.209]], "Te": [[9.658, 1.51, 8.265], [10.041, 2.629, 10.994], [2.76, 14.439, 4.057], [1.977, 1.663, 2.405], [0.221, 2.44, 5.683], [2.779, 4.373, 11.8], [1.401, 0.723, 9.081], [1.016, 6.889, 14.122], [6.75, 3.265, 10.603], [8.996, 7.806, 3.661], [4.411, 0.961, 5.765], [11.378, 5.018, 5.506], [14.532, 12.28, 10.498], [13.121, 0.729, 8.954], [7.188, 1.095, 14.564], [5.12, 12.958, 2.433], [13.174, 3.262, 2.008], [5.434, 4.282, 3.359], [4.067, 9.318, 6.213], [13.829, 10.076, 1.837], [1.801, 5.56, 1.509], [4.5, 4.69, 14.15], [8.673, 12.001, 3.889], [7.235, 2.784, 7.78], [3.63, 13.683, 14.576], [11.384, 7.654, 7.135], [7.178, 5.131, 13.477], [0.197, 8.42, 5.003], [11.918, 0.104, 5.163], [8.051, 6.233, 1.187], [7.93, 2.848, 1.72], [12.639, 5.134, 13.262], [0.538, 8.214, 8.479], [13.874, 6.036, 7.91], [11.804, 8.199, 0.709], [3.028, 9.55, 2.062], [12.281, 0.42, 12.882], [7.779, 0.967, 5.149], [10.21, 3.937, 13.677], [9.4, 6.647, 11.099], [8.693, 5.31, 5.051], [9.561, 9.943, 1.074], [0.675, 4.032, 9.314], [4.475, 1.571, 14.834], [10.067, 1.52, 3.555], [6.157, 13.91, 11.87], [14.358, 5.531, 3.041], [0.838, 1.908, 13.53], [2.185, 14.621, 12.324], [6.888, 11.697, 0.564], [5.158, 7.764, 2.048], [8.33, 10.63, 12.079], [5.422, 12.223, 8.298], [11.559, 9.916, 9.032], [13.569, 11.808, 6.758]]}}, "structure_relaxed_by_dft": {"cubic_cell_side_angstrom": 14.97, "positions_angstrom": {"As": [[5.755, 1.598, 3.728], [14.328, 1.145, 3.388], [13.751, 3.071, 10.428], [12.954, 2.216, 6.734], [12.055, 6.47, 10.869], [9.76, 11.255, 6.172], [3.435, 12.611, 10.006], [13.934, 0.458, 14.941], [8.806, 12.509, 9.369], [4.602, 1.206, 11.639], [11.943, 4.454, 9.428], [6.982, 14.247, 9.446], [11.539, 7.196, 3.502], [7.207, 6.815, 8.371], [11.918, 11.348, 4.865], [8.439, 8.279, 14.426], [10.226, 14.138, 14.275], [6.247, 12.478, 4.873], [1.311, 12.987, 8.697], [3.659, 6.054, 6.843]], "Ge": [[4.823, 4.641, 10.127], [1.154, 10.282, 11.427], [10.368, 12.228, 12.664], [2.611, 8.778, 14.546], [13.058, 11.942, 0.203], [0.587, 11.194, 5.061], [6.162, 9.018, 0.093], [12.475, 8.916, 5.096], [9.382, 9.225, 10.099]], "Se": [[2.686, 11.695, 6.099], [0.36, 8.095, 11.062], [12.281, 10.865, 13.182], [7.571, 9.195, 8.488], [10.616, 13.506, 10.651], [5.503, 6.915, 10.086], [9.749, 13.397, 7.315], [1.402, 10.674, 13.74], [3.147, 10.226, 10.132], [4.631, 8.699, 13.261], [0.522, 12.203, 2.937], [0.031, 13.288, 14.766], [11.372, 13.329, 1.218], [3.201, 5.019, 4.739], [5.826, 7.009, 6.28], [6.118, 10.107, 4.775], [4.142, 3.947, 7.927], [4.108, 0.918, 9.307]], "Te": [[9.734, 1.757, 8.108], [10.24, 2.808, 10.677], [2.701, 14.442, 3.974], [1.864, 1.547, 2.315], [0.308, 2.272, 5.506], [2.943, 4.505, 11.92], [1.456, 0.658, 9.107], [0.936, 6.788, 14.209], [6.811, 3.049, 10.717], [9.007, 7.853, 3.921], [4.239, 0.868, 5.812], [11.23, 4.928, 5.923], [14.692, 12.327, 10.708], [13.284, 0.85, 9.034], [7.184, 1.081, 14.795], [5.038, 13.004, 2.497], [13.106, 3.153, 2.047], [5.373, 4.21, 3.486], [4.08, 9.468, 6.266], [13.894, 10.154, 1.909], [1.709, 5.171, 1.308], [4.625, 4.741, 14.138], [8.701, 12.3, 3.953], [7.236, 2.963, 7.798], [3.683, 13.831, 14.699], [11.465, 7.815, 7.315], [7.782, 4.85, 13.611], [0.16, 8.577, 5.069], [11.924, 0.348, 5.219], [8.266, 6.187, 1.073], [7.851, 2.95, 1.835], [12.483, 5.534, 13.307], [0.638, 8.342, 8.44], [14.14, 6.073, 7.897], [11.767, 8.254, 1.067], [3.086, 9.32, 2.055], [12.202, 0.368, 12.955], [7.794, 1.082, 5.316], [10.459, 3.748, 13.745], [9.452, 6.742, 10.924], [8.657, 5.313, 5.189], [9.359, 9.998, 1.253], [0.85, 4.003, 9.011], [4.528, 1.763, 14.909], [9.956, 1.74, 3.606], [6.178, 14.0, 11.959], [14.442, 5.352, 2.964], [0.712, 1.836, 13.424], [2.249, 14.676, 12.457], [6.782, 11.547, 0.58], [5.254, 7.562, 2.038], [8.303, 10.702, 12.081], [5.436, 12.375, 8.333], [11.6, 10.146, 9.059], [13.679, 12.06, 6.702]]}}, "run_times": ["melt and quench on a learned NEP in LAMMPS, and an anneal on PET-MAD-S 1.6, 6 runs (98 to 102 atoms): 616 to 684 s each on 4 vCPUs (Intel Xeon).", "r²SCAN+rVV10 relaxation in VASP, 6 runs (98 to 102 atoms): 634 to 3,331 s each on 16 vCPUs (AMD EPYC, Intel Xeon).", "r²SCAN response to a field in VASP, 2 runs (98 atoms): 3,107 to 3,146 s each on 16 vCPUs (AMD EPYC).", "r²SCAN+rVV10 force constants in VASP, 2 runs (98 atoms): 626 to 929 s each on 16 vCPUs (AMD EPYC, Intel Xeon).", "r²SCAN+rVV10 elastic constants in VASP, 6 runs (98 to 102 atoms): 897 to 3,017 s each on 16 vCPUs (AMD EPYC, Intel Xeon).", "HSE06 levels in VASP, 4 runs (98 to 102 atoms): 290 to 319 s each on 16 vCPUs (AMD EPYC).", "r²SCAN optical spectrum in VASP, 4 runs (98 to 102 atoms): 454 to 986 s each on 16 vCPUs (AMD EPYC, Intel Xeon).", "r²SCAN response to a field in VASP, with no result, 2 runs: 99 to 171 s each on 16 vCPUs (AMD EPYC, Intel Xeon)."]}